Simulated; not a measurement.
{"formula": "K3PaGe2O8", "space_group": "P-3m1", "property": "electric field gradients and quadrupole couplings", "method": {"name": "r²SCAN", "program": "dft", "known_error": "In our tests on 74 crystals, 83 quadrupole couplings of various elements lay typically 10% from the measured ones, and within 25% four times in five, though small ones can be far off."}, "notes": ["The gradients are for atoms at rest. Vzz is the tensor's principal value of largest size. A coupling is the size of eQVzz/h, for the isotope's tabulated quadrupole moment Q (Stone, IAEA, INDC(NDS)-0833, 2021). A site's number counts its element's sites in the structure's order. The gradients are calculated with harder PAW data than usual, which can change the gradients at elements other than Pa by about a tenth.", "Spin–orbit coupling is left out, which can move the gradients at and beside Pa. In our tests it moved some heavy elements' by next to nothing, and Bi's in Bi₂Se₃ by over half.", "The remaining notes are on the crystal's structure and ground state.", "Few compounds of Pa have been made, so a missing competing phase is likelier than usual.", "Where empty 5f levels set the gap, that in r²SCAN can be far narrower than a hybrid functional's, and we haven't tested it against measurement."], "values": {"sites": {"K1": {"Vzz_1e21_V_per_m2": 0.46, "asymmetry": 0.0, "isotope": "39K", "quadrupole_coupling_size_MHz": 0.674, "highest_NQR_line_MHz": 0.337}, "K2": {"Vzz_1e21_V_per_m2": -1.78, "asymmetry": 0.0, "isotope": "39K", "quadrupole_coupling_size_MHz": 2.6, "highest_NQR_line_MHz": 1.3}, "Pa": {"Vzz_1e21_V_per_m2": 4.56, "asymmetry": 0.0, "Vzz_axis": "along c"}, "Ge": {"Vzz_1e21_V_per_m2": -13.5, "asymmetry": 0.0, "isotope": "73Ge", "quadrupole_coupling_size_MHz": 63.8, "highest_NQR_line_MHz": 10.6}, "O1": {"Vzz_1e21_V_per_m2": 10.8, "asymmetry": 0.0, "isotope": "17O", "quadrupole_coupling_size_MHz": 6.71, "highest_NQR_line_MHz": 2.01}, "O2": {"Vzz_1e21_V_per_m2": 7.53, "asymmetry": 0.02, "isotope": "17O", "quadrupole_coupling_size_MHz": 4.66, "highest_NQR_line_MHz": 1.4}}}, "structure": {"cell": {"a": 5.866, "c": 7.638}, "sites": [["K", "1a", 0, 0, 0], ["K", "2d", "1/3", "2/3", 0.3056], ["Pa", "1b", 0, 0, 0.5], ["Ge", "2d", "1/3", "2/3", 0.7652], ["O", "2d", "1/3", "2/3", 0.9844], ["O", "6i", 0.1739, 0.8261, 0.6641]], "relaxed_in": "r²SCAN", "starting_structure": "a calculated one from the Alexandria database"}, "ground_state": {"method": "r²SCAN", "program": "dft", "energy_above_hull_meV_per_atom": 42, "magnetic_order": "none"}, "run_times": {"this_property": ["r²SCAN single point with electric field gradients (14 atoms, 240 k-points, 800 eV cutoff): 31 s on 4 vCPUs (Intel Xeon)."]}}